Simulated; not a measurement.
{"formula": "Sr2Pt4ZnAs3", "space_group": "P-4m2", "property": "orbital make-up of the electronic states", "method": {"name": "r²SCAN, with Löwdin's projections of the states", "program": "our DFT code", "known_error": "In our tests on 61 crystals, our DFT code and VASP agreed within 0.05 eV on a centre and 1 point on a share nine times in ten, but another choice of orbitals often changes a share by 10 to 60% of itself, and typically moves a centre by 0.1 eV, or by 0.3 for an early metal's d and 0.7 for a metal's p."}, "notes": ["Our DFT code projects the states on free atoms' orbitals, made orthogonal by Löwdin's method, and our own script averages over energy, so counts and shares are approximate.", "A shell's centre is the mean energy of the middle 80% of its filled states, over all its element's atoms, and its marks are the means around their 10% and 90% points. Its count includes its share of the bonds, so a formally empty shell has one too.", "In our tests against measurement (in arXiv:1505.05245 and arXiv:2007.11150), r²SCAN put the d states of Zn and Cd 1.6 to 3.2 eV too high.", "Energies are from the Fermi level, and states are counted down to −12 eV, or −17 for Zn 3d, As 4s and As 4p. A shell may have gaps between its marks, so its centre is a mean and needn't be a level. Weight in a distant band can pull a mark far out, and the centre too.", "Densities of states are of both spins, and are converged to about 5%, except beside narrow peaks and in dips. Those at the Fermi level are averaged over about 0.1 eV, so beside a steep edge they take in its tail.", "The rest of the states lies in shells that aren't named, such as most elements' outer s, or in no orbital, as between the atoms. Most metals' empty p shells aren't projected on, so their neighbours' counts and shares take in part of that weight.", "The empty d shell of Sr is projected on for the shares, and not for the counts.", "The d shell of Sr is wide enough to take in part of the neighbours' states, so its weight at the Fermi level can be too high.", "These states are calculated without spin–orbit coupling, which would split Pt 5d."], "values": {"filled_shells": {"Pt 5d": {"electrons_per_atom": 9.0, "centre_eV": -3.6, "lower_mark_eV": -5.6, "upper_mark_eV": -1.6}, "Zn 3d": {"electrons_per_atom": 10.0, "centre_eV": -7.68, "lower_mark_eV": -7.8, "upper_mark_eV": -6.9}, "As 4s": {"electrons_per_atom": 1.7, "centre_eV": -11.93, "lower_mark_eV": -12.8, "upper_mark_eV": -5.0}, "As 4p": {"electrons_per_atom": 3.8, "centre_eV": -4.39, "lower_mark_eV": -6.7, "upper_mark_eV": -0.8}}, "states_at_the_fermi_level_per_eV_per_atom": 0.43, "mean_states_per_eV_per_atom_in_ranges_from_the_fermi_level": {"−1.5 to 0 eV": 0.48, "−0.3 to 0 eV": 0.44, "0 to 0.3 eV": 0.47, "0 to 1.5 eV": 0.36}, "shares_at_the_fermi_level_percent": {"Pt 5d": 36, "As 4p": 30, "Sr 4d": 16, "As 4s": 4, "the rest": 14}, "states_at_the_fermi_level_per_eV_per_atom_of_its_element": {"Sr 4d": 0.34, "Pt 5d": 0.39, "Zn 3d": 0.008, "As 4s": 0.061, "As 4p": 0.43}}, "structure": {"cell": {"a": 4.448, "c": 9.98}, "sites": [["Sr", "2g", 0, 0.5, 0.251], ["Pt", "1a", 0, 0, 0], ["Pt", "1b", 0.5, 0.5, 0], ["Pt", "2g", 0, 0.5, 0.6208], ["Zn", "1c", 0.5, 0.5, 0.5], ["As", "1d", 0, 0, 0.5], ["As", "2g", 0, 0.5, 0.8721]], "relaxed_in": "r²SCAN", "starting_structure": "a calculated one from the Alexandria database"}, "ground_state": {"method": "r²SCAN", "program": "our DFT code", "energy_above_hull_meV_per_atom": 95, "magnetic_order": "none"}, "notes_on_the_results": {"notes": ["Within 1.5 eV of the Fermi level the density of states, per eV and atom and averaged over about 0.1 eV, is highest (0.70) at −0.85 eV. Within 1.5 eV of the Fermi level it is lowest (0.28) at +1.45 eV."]}, "run_times": {"this_property": ["Our DFT code, r²SCAN single point with density of states, 2 runs (10 atoms, 256 k-points, 1,575-point k-mesh for the density of states): 29 to 34 s each on 16 vCPUs (AMD EPYC).", "Of these, the runs added for the analysis of the shells (methods run: r²SCAN) used 7.7 vCPU-minutes.", "Of these, the runs added for the analysis of the Fermi level (methods run: r²SCAN) used 9.1 vCPU-minutes.", "A calculation may also rest on runs that weren't added for it."]}}